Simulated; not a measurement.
{"formula": "Li3Dy2ErS6", "space_group": "C2/m", "property": "effective masses", "method": {"name": "r²SCAN without spin–orbit coupling or phonons, as the bare bands' conductivity masses, averaged over each edge's carriers at 300 K", "program": "Our DFT code and BoltzTraP2 26.3.1", "known_error": "We have no test with 4f electrons in the core, and in our tests against HSE06 with spin–orbit coupling, r²SCAN's mean masses were 8% off for the electrons of 12 semiconductors and 13% off for the holes of nine, which were mostly too light."}, "notes": ["A carrier's mass is the harmonic mean over directions.", "The distance to the next band is the least at one k-point, among the states within 0.1 eV of the edge.", "Real 4f levels, which are left out, can lie within the gap, and then take the place of a band edge.", "Coordinates of k are in the reciprocal axes of the conventional cell.", "The remaining notes are on the crystal's structure and ground state.", "Dy and Er are calculated as trivalent, with their 4f electrons held in the core, so those moments and levels are left out. Their PAW files are pslibrary's, regenerated with an added f projector that was set by agreement with VASP.", "The gap in r²SCAN is usually too narrow, but the 4f levels that are left out, above all Pr's and Tb's, can really lie inside a wide gap, and make the real one narrower still."], "structure": {"cell": {"a": 6.738, "b": 11.672, "c": 6.562, "beta": 110.01}, "sites": [["Li", "2a", 0, 0, 0], ["Li", "4g", 0, 0.3346, 0], ["Dy", "4h", 0, 0.1668, 0.5], ["Er", "2d", 0, 0.5, 0.5], ["S", "4i", 0.2519, 0, 0.7486], ["S", "8j", 0.2485, 0.3345, 0.749]], "relaxed_in": "r²SCAN", "starting_structure": "a calculated one from the Alexandria database"}, "values": {"electron_mass_mₑ": 0.47, "electron_masses_by_direction_mₑ": {"along a": 0.43, "along b": 0.44, "normal to the ab plane": 0.55}, "electron_density_of_states_mass_mₑ": 1.2, "effective_density_of_conduction_states_at_300_K_per_cm3": 3.2e+19, "conduction_bottom_at": "zone-boundary point k = (0.5, 0.5, −0.5)", "distance_to_the_next_conduction_band_eV": 0.64, "hole_mass_mₑ": 0.96, "hole_masses_by_direction_mₑ": {"normal to the ab plane": 0.45, "along a": 2.2, "along b": 2.2}, "hole_density_of_states_mass_mₑ": 2.7, "effective_density_of_valence_states_at_300_K_per_cm3": 1.1e+20, "valence_top_at": "near k = (0, 0.22, 0)", "distance_to_the_next_valence_band_eV": 0.06}, "ground_state": {"method": "r²SCAN", "program": "our DFT code", "energy_above_hull_meV_per_atom": 0, "magnetic_order_without_4f_moments": "none"}, "run_times": {"this_property": ["Our DFT code, r²SCAN single point with band energies, 5 runs (12 atoms, 36 k-points): from 5 s (bands at 260 k-points) to 23 s (bands at 320 k-points) on 16 vCPUs, summing to 73 s.", "Our DFT code, r²SCAN single point with band energies (12 atoms, 36 k-points, bands at 1 k-point): 10 s on 4 vCPUs (Intel Xeon).", "BoltzTraP2, band interpolation and Boltzmann transport (12 atoms, 6 bands, 588 irreducible k-points): 8 s on 4 vCPUs (Intel Xeon).", "Together these used 21 vCPU-minutes."]}}